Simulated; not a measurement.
{"formula": "NaYGe2Br8", "space_group": "P-1", "property": "band gap", "method": {"name": "HSE06, without phonons or spin–orbit coupling, but for the values that name the coupling", "program": "dft", "known_error": "In our tests on 31 oxides and halides of Zn, Cd, Ga, In, Ge, Sn or Sb, HSE06's gap was nearly always narrower than the measured one, by 0.55 eV on average."}, "notes": ["Coordinates of k are in the reciprocal axes of the conventional cell."], "structure": {"cell": {"a": 6.395, "b": 6.92, "c": 8.342, "alpha": 88.97, "beta": 90.01, "gamma": 88.55}, "sites": [["Na", "1a", 0, 0, 0], ["Y", "1b", 0, 0, 0.5], ["Ge", "2i", 0.4781, 0.473, 0.2411], ["Br", "2i", 0.2369, 0.829, 0.2594], ["Br", "2i", 0.2401, 0.3344, 0.4804], ["Br", "2i", 0.2654, 0.8595, 0.745], ["Br", "2i", 0.2604, 0.3511, 0.0163]], "relaxed_in": "r²SCAN+rVV10", "starting_structure": "a calculated one from the Alexandria database"}, "values": {"band_gap_eV": 3.55, "gap_type": "direct", "valence_top_at": "zone-boundary point k = (0.5, 0, −0.5)", "conduction_bottom_at": "zone-boundary point k = (0.5, 0, −0.5)", "least_direct_gap_eV": 3.55, "band_gap_with_spin_orbit_eV": 3.53}, "ground_state": {"method": "r²SCAN+rVV10", "program": "dft", "energy_above_hull_meV_per_atom": 31, "band_gap_eV": 2.98, "magnetic_order": "none"}, "notes_on_the_results": {"notes": ["The gap with spin–orbit coupling is HSE06's, less the 0.02 eV that the coupling takes from the gap in r²SCAN on this structure."]}, "run_times": {"this_property": ["HSE06 single point with band energies (12 atoms, 36 k-points, bands at 7 k-points): 21 s on 32 vCPUs (Intel Xeon).", "r²SCAN single point (12 atoms, 36 k-points): 15 s on 4 vCPUs (Intel Xeon).", "r²SCAN single point (12 atoms, 108 k-points): 7 s on 16 vCPUs (Intel Xeon).", "r²SCAN single point with band energies, 3 runs (12 atoms, 36 k-points): from 7 s (bands at 31 k-points) to 15 s (bands at 104 k-points) on 16 vCPUs (Intel Xeon), summing to 35 s.", "r²SCAN+SOC single point with band energies (12 atoms, 36 k-points, with a search for the band edges over many further k-points): 33 s on 16 vCPUs (Intel Xeon).", "Together these used 32 vCPU-minutes.", "Of these, the runs added for a study of the band edges with spin–orbit coupling (methods run: r²SCAN, r²SCAN+SOC) used 21 vCPU-minutes.", "A calculation may also rest on runs that weren't added for it."]}}